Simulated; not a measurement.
{"formula": "RhIr2", "space_group": "P-3m1", "property": "relaxed structure and formation energy", "method": {"name": "r²SCAN", "program": "dft", "known_error": "On alloys and other crystals with few anions or none in our tests, it missed measured formation enthalpies by 0.05 eV per atom and volumes by 1.5% on average. Its competing phases and elements may have used any of our builds. Put on one zero, their energies agreed within 0.13 meV per atom in nine of ten, but about one magnetic run in fifty ended in another state."}, "notes": ["A learned potential took the relaxation's first steps, and DFT finished it. No distortion of lower symmetry was looked for, except any that an order of spins or orbitals brings, so the crystal may be unstable against one.", "The values with spin–orbit coupling rest on a further run, with no atom moved. All the others leave it out.", "The hull is built from a list of measured and predicted phases of these elements, in the same method. Most of those were relaxed by a learned potential and then loosely by DFT, which in a few left the potential's cell as it was.", "In our tests the cohesive energies of 22 transition metals missed by 0.4 eV per atom on average, and a compound carries its elements' errors in proportion.", "The states at the Fermi level are averaged over about 0.1 eV.", "The formation energy is relative to fcc Rh and fcc Ir."], "structure": {"cell": {"a": 2.708, "c": 6.633}, "sites": [["Rh", "1a", 0, 0, 0], ["Ir", "2d", "1/3", "2/3", 0.3338]], "relaxed_in": "r²SCAN", "before_relaxation": {"source": "a calculated one from the Alexandria database", "space_group": "P-3m1", "cell": {"a": 2.728, "c": 6.709}, "sites": [["Rh", "1a", 0, 0, 0], ["Ir", "2d", "1/3", "2/3", 0.3341]]}}, "values": {"formation_energy_eV_per_atom": -0.017, "energy_above_hull_meV_per_atom": 10, "cohesive_energy_eV_per_atom": 6.58, "band_gap_eV": 0.0, "states_at_fermi_level_per_eV_per_atom": 0.92, "unenhanced_sommerfeld_coefficient_mJ_per_K2_per_mol_of_atoms": 2.17, "density_g_per_cm3": 19.21, "volume_Å3_per_atom": 14.04, "magnetic_order": "none", "formation_energy_with_spin_orbit_eV_per_atom": -0.024, "band_gap_with_spin_orbit_eV": 0.0, "states_at_fermi_level_with_spin_orbit_per_eV_per_atom": 0.95, "dimensions_of_bonding": 3, "is_polar": false, "nearest_neighbours_Å": {"Ir–Ir": 2.7, "Rh–Rh": 2.71}, "neighbours": {"Rh": "6 Rh at 2.71 Å and 6 Ir at 2.71 Å [cuboctahedron]", "Ir": "9 Ir (3 at 2.70 and 6 at 2.71 Å) and 3 Rh at 2.71 Å [cuboctahedron]"}, "lowest_mixture_of_other_formulas": [{"formula": "RhIr3", "space_group": "I4/mmm", "share_of_atoms": 0.571, "formation_energy_eV_per_atom": -0.02, "structure_is_from": "the Materials Project"}, {"formula": "Rh4Ir5", "space_group": "I4/mmm", "share_of_atoms": 0.429, "formation_energy_eV_per_atom": -0.028, "structure_is_from": "OQMD"}], "energy_above_that_mixture_meV_per_atom": 6}, "notes_on_the_results": {"notes": ["The crystal lies 10 meV per atom above another structure of this formula, one from Alexandria in space group Immm. That structure has a formation energy of −0.027 eV per atom and 14.0 Å³ per atom, and is listed with 3 atoms in its primitive cell. On its own mesh of k-points, that structure's gap is zero in r²SCAN.", "No lower state came from starting with parallel or opposed spins."]}, "run_times": {"relaxation_and_ground_state": ["The learned potential PET-MAD, first guess at the structure, which DFT may not use (3 atoms): 6 s on 4 vCPUs (AMD EPYC).", "r²SCAN single point, 16 runs: from 4 s (3 atoms, 243 k-points, spin-polarised) to 25 s (6 atoms, 576 k-points, spin-polarised, light settings) on 4 vCPUs, summing to 2.8 min.", "r²SCAN relaxation (3 atoms, 1,125 k-points, 5 steps): 8 s on 4 vCPUs (Intel Xeon).", "r²SCAN relaxation (3 atoms, 4,608 k-points, 5 steps): 7 s on 16 vCPUs (AMD EPYC).", "r²SCAN single point with band energies (3 atoms, 1,125 k-points, bands at 449 k-points): 13 s on 4 vCPUs (Intel Xeon).", "r²SCAN single point with density of states (3 atoms, 3,087 k-points): 14 s on 4 vCPUs (AMD EPYC).", "r²SCAN+SOC single point with density of states (3 atoms, 3,087 k-points): 18 s on 16 vCPUs (AMD EPYC).", "Together these used 20 vCPU-minutes."]}}